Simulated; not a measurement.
{"formula": "GaBi", "space_group": "P2_1/m", "property": "electric field gradients and quadrupole couplings", "method": {"name": "r²SCAN+rVV10", "program": "dft", "known_error": "In our tests on 74 crystals, 83 quadrupole couplings of various elements lay typically 10% from the measured ones, and within 25% four times in five, though small ones can be far off."}, "notes": ["The gradients are for atoms at rest. Vzz is the tensor's principal value of largest size. A coupling is the size of eQVzz/h, for the isotope's tabulated quadrupole moment Q (Stone, IAEA, INDC(NDS)-0833, 2021, and for Bi arXiv:2503.19488). The gradients are calculated with harder PAW data than usual, which can change the gradients at elements other than Bi by about a tenth.", "Spin–orbit coupling is left out, which can move the gradients at and beside Bi. In our tests it moved some heavy elements' by next to nothing, and Bi's in Bi₂Se₃ by over half."], "caution": "Some of these results are doubtful; see the notes after them.", "structure": {"cell": {"a": 3.208, "b": 3.334, "c": 9.864, "beta": 99.19}, "sites": [["Ga", "2e", 0.2121, 0.25, 0.4233], ["Bi", "2e", 0.9136, 0.25, 0.8332]], "relaxed_in": "r²SCAN+rVV10", "starting_structure": "a calculated one from the Alexandria database"}, "values": {"sites": {"Ga": {"Vzz_1e21_V_per_m2": -2.84, "asymmetry": 0.28, "isotope": "69Ga", "quadrupole_coupling_size_MHz": 11.7, "highest_NQR_line_MHz": 5.95}, "Bi": {"Vzz_1e21_V_per_m2": 19.1, "asymmetry": 0.48, "Vzz_axis": "along b (towards a neighbouring Bi)", "isotope": "209Bi", "quadrupole_coupling_size_MHz": 195, "highest_NQR_line_MHz": 31.9}}}, "ground_state": {"method": "r²SCAN+rVV10", "program": "dft", "energy_above_hull_meV_per_atom": 126, "magnetic_order": "none"}, "notes_on_the_results": {"notes": ["By Löwdin's projections, Bi's p orbital along the axis of Vzz holds 0.96 electrons, and the two across it 1.04 each on average. These counts move charge from anions to cations, so they compare only between sites with like neighbours, and to about 0.03 electron. In our tests an imbalance of under 0.2 electron followed the gradient poorly.", "At Ga, a coarser mesh of k-points may change the gradient by up to a quarter, or by 0.04 × 10²¹ V/m² where it is small.", "The remaining notes are on the crystal's structure and ground state.", "The crystal's structure is within 0.1 Å of space group Cmcm.", "Another structure of this formula, one from the Materials Project in space group F-43m, lies 121 meV per atom below the crystal."]}, "run_times": {"this_property": ["r²SCAN+rVV10 single point with electric field gradients, 2 runs (4 atoms, 800 eV cutoff): 51 s (3,822 k-points) and 2.0 min (10,080 k-points) on 16 vCPUs (AMD EPYC).", "r²SCAN+rVV10 single point (4 atoms, 2,080 k-points): 14 s on 16 vCPUs (AMD EPYC).", "Together these used 49 vCPU-minutes."]}}